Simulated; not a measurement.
{"material": "amorphous Sb₃₁As₁₂Se₅₂Te₅", "family": "infrared chalcogenide glasses", "design": {"base": "Se", "second": "Te", "second_percent": 5, "third": "As", "third_percent": 12, "fourth": "Sb", "fourth_percent": 31}, "nominal_atomic_percent": {"As": 12.0, "Sb": 31.0, "Se": 52.0, "Te": 5.0}, "method": "One cell of this glass, which learned potentials quenched from the melt and DFT then relaxed. One cell's values scatter about the glass's. The melts were cooled under a load, which was chosen to bring six trial glasses near their measured densities. So fast a quench leaves more disorder than a real glass has, and the composition may really crystallise or unmix. VASP then calculated the cells in r²SCAN+rVV10 at one k-point, without spin. A learned potential proposes how the ions follow a strain or a field, and directions in which it slides are pinned. That can leave one cell's modulus a fifth too high. The moduli are Voigt's averages, an upper bound. Neighbours are counted within 0.4 Å of the sum of their covalent radii but not across four-membered rings, and their means are over the atoms. The mean bond length averages each kind of bond's median. The formation energy is from the elements' crystals and molecules, with no correction. The electrons' responses are plain r²SCAN's. The spectrum is of independent electrons on a finer mesh, with the empty bands raised by HSE06's shift. Tauc's line is fitted where α is 100,000 to 400,000 per cm. The index is at 1550 nm, from that spectrum alone. The index leaves out the defects' absorption, below the Tauc gap or under 0.25 eV in r²SCAN. A nearly gapless cell's index can be a fifth from the others'.", "check_against_measurements": {"summary": "Against measurements on chalcogenide films and glasses, this method's mean error, and its root-mean-square error in a change, were: density 3% low and 4% (32 cases, and 1 with no value); Young's modulus 14% low and 20% (32 cases); index 7% high and 11% (18 cases); dielectric constant κ 4% high and 24% (8 cases, and 2 with no value); Tauc gap 22% low and 29% (27 cases). Over amorphous materials of all sorts, they were 1% high and 2% for 50 bond lengths, and 1% high and 13% for 53 coordination numbers. Between like materials the Tauc gap did no better than predicting no change. There were too few cases to judge dielectric constant κ. No formation energy or thermal conductivity was compared.", "properties": {"density": {"bar": "met", "least_change_taken_as_resolved": "10%"}, "Young's modulus": {"bar": "missed, with an error in a change of 20%, against a bar of 13% and 44% for predicting no change", "least_change_taken_as_resolved": "22%"}, "refractive index": {"bar": "missed, with an error in a change of 11%, against a bar of 3.5% and 22% for predicting no change", "least_change_taken_as_resolved": "13%"}, "mean bond length": {"bar": "missed, with an error in a change of 2.7% among films, against a bar of 2% and 22% for predicting no change", "least_change_taken_as_resolved": "4%"}, "mean coordination number": {"bar": "missed, with an error in a change of 13% (15% among films), against a bar of 10% and 69% for predicting no change", "least_change_taken_as_resolved": "17%"}}, "failed": {"Tauc gap, between like materials": "an error in a change of 29%, against a bar of 9% and 24% for predicting no change"}}, "atoms_in_the_cell": {"As": 12, "Sb": 30, "Se": 51, "Te": 5}, "density_g_per_cm3": 5.055, "youngs_modulus_gpa": 14.387, "mean_coordination": 2.531, "mean_bond_length_angstrom": 2.62, "formation_energy_ev_per_atom": -0.118, "static_dielectric_constant": 25.62, "refractive_index": 3.289, "tauc_gap_ev": 1.331, "bulk_modulus_gpa": 14.397, "shear_modulus_gpa": 5.395, "electronic_dielectric_constant": 10.093, "hse06_gap_between_levels_at_gamma_ev": 1.254, "failures": [], "structure_from_the_learned_potential": {"cubic_cell_side_angstrom": 14.431, "positions_angstrom": {"As": [[6.867, 13.174, 4.294], [12.795, 1.509, 12.211], [1.254, 0.968, 10.331], [14.231, 0.413, 6.192], [3.355, 4.559, 8.16], [6.784, 3.229, 7.807], [12.332, 11.816, 7.404], [1.717, 1.882, 6.837], [10.535, 11.788, 2.554], [3.423, 3.558, 4.3], [9.714, 13.82, 11.558], [8.83, 13.864, 3.011]], "Sb": [[6.91, 11.332, 10.738], [12.554, 3.87, 6.764], [11.295, 8.76, 13.587], [13.458, 1.689, 1.232], [8.027, 8.483, 0.915], [10.425, 9.327, 9.568], [13.994, 9.353, 1.16], [13.321, 5.497, 3.281], [13.87, 4.807, 10.855], [6.122, 5.008, 0.957], [2.589, 7.147, 5.872], [9.632, 0.93, 8.512], [10.265, 12.643, 14.381], [8.597, 11.547, 5.6], [14.289, 12.478, 1.915], [2.237, 4.031, 14.133], [5.212, 0.443, 11.172], [0.537, 8.596, 12.053], [3.48, 11.21, 11.56], [3.786, 7.532, 13.865], [8.877, 5.952, 9.044], [5.924, 10.835, 3.3], [5.086, 5.645, 9.965], [13.441, 8.447, 5.957], [4.67, 10.12, 7.497], [9.506, 4.886, 3.239], [2.663, 10.817, 4.352], [4.611, 1.155, 1.192], [9.092, 1.606, 4.628], [9.698, 4.774, 13.66]], "Se": [[6.761, 3.621, 10.194], [6.309, 13.061, 12.678], [0.201, 4.186, 5.173], [14.071, 3.877, 14.298], [8.098, 13.989, 0.749], [0.181, 7.77, 3.628], [13.428, 5.657, 8.443], [3.555, 1.405, 5.308], [2.309, 6.489, 11.995], [12.097, 13.973, 11.06], [12.211, 13.524, 3.034], [2.844, 0.63, 8.549], [9.183, 10.574, 13.198], [1.357, 9.64, 6.47], [12.849, 10.023, 8.932], [10.416, 14.371, 6.028], [2.718, 14.425, 12.012], [9.287, 12.892, 9.325], [2.315, 2.252, 1.679], [4.717, 8.507, 5.346], [1.676, 10.216, 10.096], [2.194, 9.623, 13.886], [10.707, 6.067, 1.255], [3.981, 12.203, 6.061], [13.088, 10.673, 13.322], [5.307, 9.299, 11.387], [4.845, 12.409, 9.483], [9.012, 4.056, 7.205], [0.187, 14.146, 14.403], [4.539, 5.007, 6.014], [13.619, 7.163, 14.266], [8.296, 3.425, 0.97], [6.812, 6.805, 2.664], [11.109, 2.773, 3.437], [6.591, 6.924, 8.298], [11.362, 6.339, 4.741], [1.579, 13.179, 3.711], [1.65, 3.335, 10.741], [2.784, 6.016, 1.385], [11.311, 1.668, 14.133], [2.611, 6.857, 8.466], [8.118, 9.58, 3.827], [11.44, 7.57, 11.168], [13.304, 1.692, 8.052], [8.849, 1.542, 11.279], [10.089, 7.716, 7.557], [7.138, 0.885, 7.732], [7.254, 10.389, 7.523], [11.831, 3.214, 10.793], [11.56, 9.502, 2.124], [12.319, 10.639, 5.243]], "Te": [[5.85, 10.247, 0.548], [5.402, 2.476, 13.298], [0.321, 12.797, 7.707], [5.789, 3.012, 3.175], [7.543, 6.668, 13.07]]}}, "structure_relaxed_by_dft": {"cubic_cell_side_angstrom": 14.467, "positions_angstrom": {"As": [[6.815, 13.259, 4.341], [12.919, 1.473, 12.259], [1.24, 1.058, 10.244], [14.268, 0.46, 6.135], [3.513, 4.509, 8.186], [6.879, 3.258, 7.984], [12.404, 11.935, 7.295], [1.711, 1.946, 6.781], [10.608, 11.716, 2.555], [3.536, 3.654, 4.302], [9.891, 13.724, 11.529], [8.826, 13.828, 3.029]], "Sb": [[6.895, 11.424, 10.791], [12.552, 3.878, 6.704], [11.312, 8.751, 13.541], [13.43, 1.627, 1.283], [8.035, 8.48, 0.937], [10.448, 9.405, 9.542], [14.018, 9.318, 1.136], [13.382, 5.529, 3.246], [13.898, 4.837, 10.809], [6.168, 4.995, 0.951], [2.609, 7.073, 5.928], [9.757, 0.925, 8.527], [10.223, 12.571, 14.424], [8.543, 11.688, 5.724], [14.394, 12.462, 1.962], [2.126, 4.103, 14.241], [5.141, 0.472, 11.216], [0.511, 8.634, 12.04], [3.461, 11.281, 11.587], [3.704, 7.579, 13.94], [8.972, 6.001, 9.043], [5.971, 10.808, 3.412], [5.185, 5.608, 10.072], [13.42, 8.477, 5.964], [4.635, 10.143, 7.623], [9.532, 4.892, 3.268], [2.648, 10.747, 4.441], [4.443, 1.178, 1.19], [9.1, 1.576, 4.563], [9.711, 4.824, 13.715]], "Se": [[7.006, 3.719, 10.393], [6.188, 13.122, 12.745], [0.188, 4.175, 5.144], [13.983, 3.782, 14.322], [8.047, 13.926, 0.789], [0.177, 7.798, 3.678], [13.274, 5.689, 8.436], [3.556, 1.468, 5.257], [2.291, 6.486, 12.069], [12.261, 13.978, 11.05], [12.265, 13.525, 2.957], [2.866, 0.708, 8.499], [9.126, 10.513, 13.221], [1.346, 9.531, 6.558], [12.851, 10.136, 8.844], [10.45, 14.418, 5.981], [2.617, 0.025, 11.958], [9.453, 12.888, 9.238], [2.245, 2.401, 1.814], [4.669, 8.567, 5.41], [1.7, 10.226, 10.094], [2.156, 9.71, 13.86], [10.678, 6.141, 1.285], [3.913, 12.189, 6.161], [13.095, 10.689, 13.355], [5.328, 9.386, 11.401], [4.849, 12.518, 9.512], [9.061, 4.057, 7.234], [0.343, 14.17, 0.08], [4.718, 5.044, 6.057], [13.642, 7.177, 14.191], [8.316, 3.408, 0.956], [6.856, 6.77, 2.695], [11.128, 2.764, 3.395], [6.636, 6.95, 8.398], [11.4, 6.335, 4.714], [1.55, 13.134, 3.86], [1.662, 3.429, 10.668], [2.658, 6.106, 1.432], [11.354, 1.528, 14.129], [2.665, 6.795, 8.529], [8.28, 9.735, 3.885], [11.564, 7.664, 11.095], [13.334, 1.718, 8.015], [8.99, 1.393, 11.313], [10.08, 7.807, 7.512], [7.23, 0.92, 7.815], [7.221, 10.433, 7.607], [11.912, 3.169, 10.833], [11.579, 9.441, 2.127], [12.437, 10.719, 5.162]], "Te": [[5.815, 10.234, 0.639], [5.231, 2.539, 13.356], [0.351, 12.895, 7.682], [5.827, 2.943, 3.122], [7.551, 6.699, 13.128]]}}, "run_times": ["melt and quench on a learned NEP in LAMMPS, and an anneal on PET-MAD-S 1.6, 6 runs (98 to 102 atoms): 1,132 to 1,715 s each on 4 vCPUs (AMD EPYC).", "r²SCAN+rVV10 relaxation in VASP, 6 runs (98 to 102 atoms): 338 to 1,328 s each on 16 vCPUs (AMD EPYC).", "r²SCAN response to a field in VASP, 4 runs (98 to 102 atoms): 1,167 to 1,366 s each on 16 vCPUs (AMD EPYC, Intel Xeon).", "r²SCAN+rVV10 force constants in VASP, 4 runs (98 to 102 atoms): 364 to 482 s each on 16 vCPUs (AMD EPYC, Intel Xeon).", "r²SCAN+rVV10 elastic constants in VASP, 6 runs (98 to 102 atoms): 651 to 1,120 s each on 16 vCPUs (AMD EPYC, Intel Xeon).", "HSE06 levels in VASP, 4 runs (98 to 102 atoms): 163 to 256 s each on 16 vCPUs (AMD EPYC, Intel Xeon).", "r²SCAN optical spectrum in VASP, 4 runs (98 to 102 atoms): 369 to 708 s each on 16 vCPUs (AMD EPYC, Intel Xeon)."]}